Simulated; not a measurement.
{"formula": "Sr4Ti3IrO12", "space_group": "P4/m", "property": "magnetic ordering temperature, exchange couplings and magnons", "method": {"name": "r²SCAN fit to collinear orders' energies, with a classical Monte Carlo", "program": "The DFT code and UppASD 6.0.2", "known_error": "On insulators in our tests, it came within a quarter of the measured ordering temperature for 8 of 17, and was mostly too high."}, "notes": ["These values belong to the calculated collinear order, which may well not be the real one, and another order would have others.", "The couplings are from the energies of collinear orders, with the relaxed crystal held. 10 runs were made, in cells of up to 40 atoms. The k-meshes have 36 to 48 points.", "The Curie–Weiss temperature is much rougher than an ordering temperature, and can have the wrong sign where couplings compete.", "With the same couplings, quantum spins S would have mean-field and Curie–Weiss temperatures (S + 1)/S times as large as these classical ones.", "The values leave out spin–orbit coupling.", "The remaining notes are on the crystal's structure and ground state.", "The ground state's band edges weren't searched for again with spin–orbit coupling, so its gap with that may be too wide. The ground state's two gaps alone don't show whether spin–orbit coupling has inverted the bands.", "With spin–orbit coupling a gap in r²SCAN is usually too narrow, unless the bands are inverted, so it needn't be nearer the real one than the gap without.", "The magnetic orders were compared without spin–orbit coupling, which is strong on Ir, and can change which is lowest.", "r²SCAN can choose the wrong magnetic order, or give one to a crystal that really has none."], "caution": "Some of these results are doubtful; see the notes after them.", "values": {"neel_temperature_K": null}, "structure": {"cell": {"a": 5.506, "c": 7.903}, "sites": [["Sr", "4i", 0, 0.5, 0.2444], ["Ti", "1a", 0, 0, 0], ["Ti", "1b", 0, 0, 0.5], ["Ti", "1c", 0.5, 0.5, 0], ["Ir", "1d", 0.5, 0.5, 0.5], ["O", "2g", 0, 0, 0.2496], ["O", "2h", 0.5, 0.5, 0.2441], ["O", "4j", 0.2306, 0.2676, 0], ["O", "4k", 0.2246, 0.7278, 0.5]], "relaxed_in": "r²SCAN", "starting_structure": "a calculated one from the Open Quantum Materials Database"}, "ground_state": {"method": "r²SCAN", "program": "dft", "energy_above_hull_meV_per_atom": 0, "magnetic_order": "antiferromagnetic"}, "notes_on_the_results": {"notes": ["The fit is too poor for any of the figures below to be given as a value. Such a misfit comes from couplings of more than two spins, from orbitals that are filled differently in different orders, or from longer couplings than could be fitted.", "They are fitted to E = −Σ J e·e over pairs of unit vectors, so a positive J favours parallel spins. There are 3 couplings, out to 7.9 Å, which take in those of longer bonds. Of the couplings, 1 is too small to tell from none, and taken as none. The fit misses the energies by 2.3 meV per spin, where those energies span 36 meV per spin. The spins are Ir 1.0 μB, by the orders' net moments.", "The chief couplings in meV, each with the first atom's number of such neighbours and how their spins lie: Ir–Ir −7.14 (4 at 5.51 Å, opposed), +4.99 (4 at 7.79 Å, parallel).", "All of one atom's couplings add up to: Ir +48.5 meV. In such a sum each counts as positive where it favours this order. In the model, parallel spins lie 29 meV per spin above this order, with the structure held.", "In the model this order is stable against every small turn, so no spiral, canting or other order lies lower.", "In a classical Monte Carlo (UppASD) it orders at 96 K, against 188 K in mean field. In one direction its order has next to no stiffness, since its layers or chains are hardly coupled or since couplings cancel, and a lone layer or chain of such spins never quite orders. So the Monte Carlo's figure is only an estimate: the temperature at which the order spreads across the finite sample that was simulated, or across one of its layers. Whether and where the real crystal orders would depend on its anisotropy and on quantum fluctuations, which are left out. The Curie–Weiss temperature is −33 K.", "Magnons, by UppASD's linear spin-wave theory without anisotropy: their band is 137 meV wide, and long waves travel at 52 km/s in the fastest direction. The long waves' speed in the slowest direction couldn't be settled.", "The remaining notes are on the crystal's structure and ground state.", "The crystal's relaxation began in space group P-1 with 20 atoms in the primitive cell, and ended within 0.03 Å of the higher symmetry of space group P4/m.", "Without a U, the gap in r²SCAN of a compound with moments on an open d shell can be several times too narrow.", "Spin–orbit coupling takes the ground state's largest spin moment from 0.37 to 0.09 μB."]}, "run_times": {"this_property": ["r²SCAN single point, 10 runs (40 atoms, spin-polarised): from 24 s to 66 s (both of those: 48 k-points) on 16 vCPUs (AMD EPYC), summing to 5.9 min.", "UppASD, classical Heisenberg Monte Carlo temperature scan with the model's ground state and spin waves (2 spins and 8 couplings per cell, supercells of some thousands of spins): 28 s on 16 vCPUs (AMD EPYC).", "Together these used 1.7 vCPU-hours."]}}